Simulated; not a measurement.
{"series": "Adatoms at an A step (with a square microfacet) of Zn(0001)", "what_changes": "the adatom", "about": "These values are gathered from the members' own records, and the series may have further members that aren't given here. A pair of members is compared in the methods that have both. The methods disagree on it if two put it in opposite orders, each by more than any stated margin, and it's otherwise too close to tell if one is within that margin. Signs are counted likewise. A percentage is null where the mean size is within the margin. Agreement between methods doesn't show that they're right.", "quantities": [{"quantity": "barrier for hopping along the step's foot, in eV", "methods_and_checks": ["Plane-wave PAW in the DFT code. Sites and paths were searched on a learned potential that was corrected to each member's first method, and were converged in every semilocal one, while any hybrid's values are single points. The steps lie only four to six rows apart, and wider terraces weren't tried. That, the slab's thinness and its k-mesh can each move a small value by a large part of itself. A barrier for hopping is the highest saddle on the lowest route that was found from the adatom's lowest site to a copy of it, less that site's energy. Against 5 measured barriers along steps, r²SCAN+rVV10's median error is 35% (0.27 eV), and against 10 measured Ehrlich–Schwoebel barriers it is 0.15 eV (120% of their mean size), with 0.68 eV the worst. PBEsol's are 39% and 136%, and RPBE's 30% and 98%. Always guessing the median measured value would err by 18% and 0.05 eV (44%), so both miss our marks. It was noticed afterwards that one measured descent probably counts from a trap at the step's brink. Counted so, r²SCAN+rVV10's median error falls to 0.10 eV (85%), which still misses. Real steps have kinks, at which descent can be easier."], "members": [{"member": "Mg", "PBEsol": 0.087, "RPBE": 0.045}, {"member": "Al", "note": "Its own record lists a doubt, and the adatom is only metastable on the surface.", "r²SCAN+rVV10": 0.212, "PBEsol": 0.178, "RPBE": 0.163}, {"member": "Mn", "note": "Its own record lists a doubt, and the adatom is only metastable on the surface.", "r²SCAN+rVV10": 0.117, "PBEsol": 0.103, "RPBE": 0.04}, {"member": "Co", "note": "Its own record lists a doubt, and the adatom is only metastable on the surface.", "r²SCAN+rVV10": 0.198, "PBEsol": 0.04, "RPBE": 0.008}, {"member": "Cu", "note": "Its own record lists a doubt, and the adatom is only metastable on the surface.", "r²SCAN+rVV10": 0.375, "PBEsol": 0.35, "RPBE": 0.289}, {"member": "Zn", "r²SCAN+rVV10": 0.213, "PBEsol": 0.205, "RPBE": 0.139}, {"member": "Mo", "note": "Its own record lists a doubt, and the adatom is only metastable on the surface.", "r²SCAN+rVV10": 0.481, "PBEsol": 0.942, "RPBE": 0.871}, {"member": "Ru", "note": "Its own record lists a doubt, and the adatom is only metastable on the surface.", "r²SCAN+rVV10": 0.566, "PBEsol": 0.647}, {"member": "Rh", "note": "Its own record lists a doubt, and the adatom is only metastable on the surface.", "r²SCAN+rVV10": 0.239}, {"member": "Pd", "note": "Its own record lists a doubt, and the adatom is only metastable on the surface.", "r²SCAN+rVV10": 0.236, "PBEsol": 0.214, "RPBE": 0.173}, {"member": "Ag", "r²SCAN+rVV10": 0.265, "PBEsol": 0.256, "RPBE": 0.212}, {"member": "In", "r²SCAN+rVV10": 0.075, "PBEsol": 0.072, "RPBE": 0.055}, {"member": "Sn", "r²SCAN+rVV10": 0.282, "PBEsol": 0.246, "RPBE": 0.25}, {"member": "Sb", "r²SCAN+rVV10": 0.561, "PBEsol": 0.508, "RPBE": 0.493}, {"member": "W", "note": "Its own record lists a doubt, and the adatom is only metastable on the surface.", "r²SCAN+rVV10": 1.105, "PBEsol": 1.22, "RPBE": 1.161}, {"member": "Pt", "note": "Its own record lists a doubt, and the adatom is only metastable on the surface.", "r²SCAN+rVV10": 0.14, "PBEsol": 0.153, "RPBE": 0.107}, {"member": "Au", "note": "Its own record lists a doubt.", "r²SCAN+rVV10": 0.377, "PBEsol": 0.348, "RPBE": 0.303}, {"member": "Bi", "r²SCAN+rVV10": 0.489, "PBEsol": 0.44, "RPBE": 0.44}]}, {"quantity": "Ehrlich–Schwoebel barrier, by a hop, in eV", "methods_and_checks": ["Plane-wave PAW in the DFT code. Sites and paths were searched on a learned potential that was corrected to each member's first method, and were converged in every semilocal one, while any hybrid's values are single points. The steps lie only four to six rows apart, and wider terraces weren't tried. That, the slab's thinness and its k-mesh can each move a small value by a large part of itself. An Ehrlich–Schwoebel barrier is the descent's saddle less that of the terrace's hop. Against 5 measured barriers along steps, r²SCAN+rVV10's median error is 35% (0.27 eV), and against 10 measured Ehrlich–Schwoebel barriers it is 0.15 eV (120% of their mean size), with 0.68 eV the worst. PBEsol's are 39% and 136%, and RPBE's 30% and 98%. Always guessing the median measured value would err by 18% and 0.05 eV (44%), so both miss our marks. It was noticed afterwards that one measured descent probably counts from a trap at the step's brink. Counted so, r²SCAN+rVV10's median error falls to 0.10 eV (85%), which still misses. Real steps have kinks, at which descent can be easier."], "members": [{"member": "Mg", "RPBE": -0.002}, {"member": "Al", "note": "Its own record lists a doubt, and the adatom is only metastable on the surface."}, {"member": "Cu", "note": "Its own record lists a doubt, and the adatom is only metastable on the surface.", "r²SCAN+rVV10": -0.04, "PBEsol": -0.018, "RPBE": -0.033}, {"member": "Zn", "r²SCAN+rVV10": 0.077, "PBEsol": 0.039}, {"member": "Ag", "r²SCAN+rVV10": -0.112, "PBEsol": -0.094, "RPBE": -0.11}, {"member": "Sb", "r²SCAN+rVV10": -0.043, "PBEsol": -0.062, "RPBE": -0.049}, {"member": "Au", "note": "Its own record lists a doubt.", "r²SCAN+rVV10": -0.175, "PBEsol": -0.137, "RPBE": -0.157}, {"member": "Bi", "r²SCAN+rVV10": -0.045, "PBEsol": -0.059, "RPBE": -0.042}]}, {"quantity": "Ehrlich–Schwoebel barrier, by exchange, in eV", "methods_and_checks": ["Plane-wave PAW in the DFT code. Sites and paths were searched on a learned potential that was corrected to each member's first method, and were converged in every semilocal one, while any hybrid's values are single points. The steps lie only four to six rows apart, and wider terraces weren't tried. That, the slab's thinness and its k-mesh can each move a small value by a large part of itself. An Ehrlich–Schwoebel barrier is the descent's saddle less that of the terrace's hop. Against 5 measured barriers along steps, r²SCAN+rVV10's median error is 35% (0.27 eV), and against 10 measured Ehrlich–Schwoebel barriers it is 0.15 eV (120% of their mean size), with 0.68 eV the worst. PBEsol's are 39% and 136%, and RPBE's 30% and 98%. Always guessing the median measured value would err by 18% and 0.05 eV (44%), so both miss our marks. It was noticed afterwards that one measured descent probably counts from a trap at the step's brink. Counted so, r²SCAN+rVV10's median error falls to 0.10 eV (85%), which still misses. Real steps have kinks, at which descent can be easier."], "members": [{"member": "Mg", "RPBE": -0.028}, {"member": "Al", "note": "Its own record lists a doubt, and the adatom is only metastable on the surface."}, {"member": "Cu", "note": "Its own record lists a doubt, and the adatom is only metastable on the surface.", "r²SCAN+rVV10": -0.04, "PBEsol": -0.035, "RPBE": -0.033}, {"member": "Zn", "r²SCAN+rVV10": 0.105, "PBEsol": 0.056}, {"member": "Ag", "r²SCAN+rVV10": -0.123, "PBEsol": -0.132, "RPBE": -0.092}, {"member": "Sb", "r²SCAN+rVV10": -0.043, "PBEsol": -0.062, "RPBE": -0.049}, {"member": "Au", "note": "Its own record lists a doubt.", "r²SCAN+rVV10": -0.183, "PBEsol": -0.173, "RPBE": -0.13}, {"member": "Bi", "r²SCAN+rVV10": -0.045, "PBEsol": -0.059, "RPBE": -0.042}]}, {"quantity": "energy at the step's foot, from the terrace, in eV", "methods_and_checks": ["Plane-wave PAW in the DFT code. Sites and paths were searched on a learned potential that was corrected to each member's first method, and were converged in every semilocal one, while any hybrid's values are single points. The steps lie only four to six rows apart, and wider terraces weren't tried. That, the slab's thinness and its k-mesh can each move a small value by a large part of itself. It is negative where the step's foot binds the adatom more strongly than the terrace does. It wasn't checked against measurements."], "members": [{"member": "Mg", "RPBE": -0.756}, {"member": "Al", "note": "Its own record lists a doubt, and the adatom is only metastable on the surface.", "r²SCAN+rVV10": -0.919, "PBEsol": -0.899, "RPBE": -0.721}, {"member": "Mn", "note": "Its own record lists a doubt, and the adatom is only metastable on the surface.", "r²SCAN+rVV10": -0.986, "PBEsol": -0.926}, {"member": "Fe", "note": "Its own record lists a doubt, and the adatom is only metastable on the surface.", "r²SCAN+rVV10": -0.901}, {"member": "Cu", "note": "Its own record lists a doubt, and the adatom is only metastable on the surface.", "r²SCAN+rVV10": -1.155, "PBEsol": -1.12, "RPBE": -0.942}, {"member": "Zn", "r²SCAN+rVV10": -0.899, "PBEsol": -0.854}, {"member": "Ag", "r²SCAN+rVV10": -1.021, "PBEsol": -0.988, "RPBE": -0.729}, {"member": "Sn", "r²SCAN+rVV10": -0.976}, {"member": "Sb", "r²SCAN+rVV10": -1.143, "PBEsol": -1.063}, {"member": "Au", "note": "Its own record lists a doubt.", "r²SCAN+rVV10": -1.079, "PBEsol": -1.067, "RPBE": -0.725}, {"member": "Bi", "r²SCAN+rVV10": -1.136, "PBEsol": -1.058, "RPBE": -0.837}], "agreement": {"margin": 0.02, "all methods": {"on_each_member's_sign": {"agree": 8, "disagree": 0}, "on_each_pair's_order": {"agree": 19, "disagree": 0, "too_close_to_tell": 9}}, "PBEsol against r²SCAN+rVV10": {"on_each_member's_sign": {"agree": 8, "disagree": 0}, "on_each_pair's_order": {"agree": 22, "disagree": 0, "too_close_to_tell": 6}, "mean_difference": 0.0454, "mean_absolute_difference_as_percent_of_the_mean_size": 4.4, "mean_absolute_difference_in_changes_between_members_as_percent_of_their_mean_size": 25.1}, "RPBE against r²SCAN+rVV10": {"on_each_member's_sign": {"agree": 5, "disagree": 0}, "on_each_pair's_order": {"agree": 6, "disagree": 0, "too_close_to_tell": 4}, "mean_difference": 0.271, "mean_absolute_difference_as_percent_of_the_mean_size": 25.5, "mean_absolute_difference_in_changes_between_members_as_percent_of_their_mean_size": 67.8}}}, {"quantity": "adsorption energy at the step's foot, in eV", "methods_and_checks": ["Plane-wave PAW in the DFT code. Sites and paths were searched on a learned potential that was corrected to each member's first method, and were converged in every semilocal one, while any hybrid's values are single points. The steps lie only four to six rows apart, and wider terraces weren't tried. That, the slab's thinness and its k-mesh can each move a small value by a large part of itself. An adsorption energy is from the clean slab and the free atom, and is negative where the atom binds. Against 26 measured adsorption energies of metal atoms, nearly all on metals, r²SCAN+rVV10's median error is 26% (0.53 eV; always guessing the measured median gives 15%), and it binds too strongly in 21. That misses our mark of 10%."], "members": [{"member": "Mg", "r²SCAN+rVV10": -1.82, "PBEsol": -1.707, "RPBE": -1.163}, {"member": "Al", "note": "Its own record lists a doubt, and the adatom is only metastable on the surface.", "r²SCAN+rVV10": -3.268, "PBEsol": -3.328, "RPBE": -2.65}, {"member": "Mn", "note": "Its own record lists a doubt, and the adatom is only metastable on the surface.", "r²SCAN+rVV10": -2.685, "PBEsol": -2.98, "RPBE": -2.122}, {"member": "Fe", "note": "Its own record lists a doubt, and the adatom is only metastable on the surface.", "r²SCAN+rVV10": -3.341, "PBEsol": -3.772}, {"member": "Co", "note": "Its own record lists a doubt, and the adatom is only metastable on the surface.", "r²SCAN+rVV10": -3.608, "PBEsol": -4.136, "RPBE": -2.949}, {"member": "Cu", "note": "Its own record lists a doubt, and the adatom is only metastable on the surface.", "r²SCAN+rVV10": -3.581, "PBEsol": -3.545, "RPBE": -2.656}, {"member": "Zn", "r²SCAN+rVV10": -1.428, "PBEsol": -1.33, "RPBE": -0.58}, {"member": "Mo", "note": "Its own record lists a doubt, and the adatom is only metastable on the surface.", "r²SCAN+rVV10": -3.36, "PBEsol": -4.432, "RPBE": -3.354}, {"member": "Ru", "note": "Its own record lists a doubt, and the adatom is only metastable on the surface.", "r²SCAN+rVV10": -5.064, "PBEsol": -6.029}, {"member": "Rh", "note": "Its own record lists a doubt, and the adatom is only metastable on the surface.", "r²SCAN+rVV10": -5.246, "PBEsol": -5.864, "RPBE": -4.531}, {"member": "Pd", "note": "Its own record lists a doubt, and the adatom is only metastable on the surface.", "r²SCAN+rVV10": -4.595, "PBEsol": -4.591, "RPBE": -3.465}, {"member": "Ag", "r²SCAN+rVV10": -2.863, "PBEsol": -2.833, "RPBE": -1.911}, {"member": "In", "r²SCAN+rVV10": -2.697, "PBEsol": -2.721, "RPBE": -1.971}, {"member": "Sn", "r²SCAN+rVV10": -3.67, "PBEsol": -3.784, "RPBE": -2.907}, {"member": "Sb", "r²SCAN+rVV10": -3.434, "PBEsol": -3.636, "RPBE": -2.714}, {"member": "W", "note": "Its own record lists a doubt, and the adatom is only metastable on the surface.", "r²SCAN+rVV10": -4.872, "PBEsol": -5.703, "RPBE": -4.597}, {"member": "Pt", "note": "Its own record lists a doubt, and the adatom is only metastable on the surface.", "r²SCAN+rVV10": -6.156, "PBEsol": -6.395, "RPBE": -5.156}, {"member": "Au", "note": "Its own record lists a doubt.", "r²SCAN+rVV10": -3.891, "PBEsol": -3.828, "RPBE": -2.784}, {"member": "Bi", "r²SCAN+rVV10": -3.086, "PBEsol": -3.372, "RPBE": -2.459}], "agreement": {"margin": 0.02, "all methods": {"on_each_member's_sign": {"agree": 19, "disagree": 0}, "on_each_pair's_order": {"agree": 151, "disagree": 16, "too_close_to_tell": 4}}, "PBEsol against r²SCAN+rVV10": {"on_each_member's_sign": {"agree": 19, "disagree": 0}, "on_each_pair's_order": {"agree": 155, "disagree": 13, "too_close_to_tell": 3}, "mean_difference": -0.28, "mean_absolute_difference_as_percent_of_the_mean_size": 8.8, "mean_absolute_difference_in_changes_between_members_as_percent_of_their_mean_size": 31.1}, "RPBE against r²SCAN+rVV10": {"on_each_member's_sign": {"agree": 17, "disagree": 0}, "on_each_pair's_order": {"agree": 122, "disagree": 12, "too_close_to_tell": 2}, "mean_difference": 0.723, "mean_absolute_difference_as_percent_of_the_mean_size": 20.4, "mean_absolute_difference_in_changes_between_members_as_percent_of_their_mean_size": 23.1}}}]}